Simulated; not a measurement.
{"formula": "Ba2NpMoO6", "space_group": "I4/m", "property": "Mössbauer parameters", "of": {"nucleus": "237Np"}, "method": {"name": "r²SCAN", "program": "dft", "known_error": "In our tests its isomer shifts missed 6 measured ones by 6 mm/s on average, of a range of 92."}, "notes": ["The parameters are for atoms at rest. They are calculated with harder PAW data than usual. Velocities are for the γ ray of 59.54 keV. They are calculated without the U, on the structure and in the magnetic order that r²SCAN+U gave. The coupling is eQVzz, for the ground level's tabulated quadrupole moment Q of +3886 mb (Stone, IAEA, INDC(NDS)-0833, 2021).", "The isomer shift is against NpAl₂, from the density at the nucleus by a straight line that is fitted to the measured shifts of 6 sites. So few sites, of which only one is in a metal, make the known error itself unsure. The one of Np(VI) was missed by 16 mm/s when it was left out of the fit. We haven't compared this nucleus's calculated couplings with measured ones.", "Spin–orbit coupling is left out, which can move the gradients at and beside Np. In our tests it moved some heavy elements' by next to nothing, and Bi's in Bi₂Se₃ by over half.", "The gradients are those of the magnetic state, whose order, uneven filling of the orbitals or slight distortion can give a site a gradient or an asymmetry that the structure's symmetry forbids.", "The remaining notes are on the crystal's structure and ground state.", "The ground state's moments on neptunium are the spins alone, without the orbital moments that spin–orbit coupling brings. The real moments on neptunium, and their order, may be quite different, or they may vanish.", "The gap in r²SCAN+U may be too narrow, but a U on Mo or W can also open a gap in a crystal that is really a metal.", "r²SCAN+U can choose the wrong magnetic order, or give one to a crystal that really has none."], "caution": "The crystal's structure or ground state is in some doubt; see the notes after the results.", "structure": {"cell": {"a": 5.952, "c": 8.613}, "sites": [["Ba", "4d", 0, 0.5, 0.25], ["Np", "2a", 0, 0, 0], ["Mo", "2b", 0, 0, 0.5], ["O", "4e", 0, 0, 0.2538], ["O", "8h", 0.2186, 0.2823, 0]], "relaxed_in": "r²SCAN+U (U = 1 eV on Np and 2.7 eV on Mo)", "starting_structure": "a calculated one from the Alexandria database"}, "values": {"sites": {"Np": {"isomer_shift_mm_per_s": -32, "quadrupole_coupling_mm_per_s": null}}}, "ground_state": {"method": "r²SCAN+U", "program": "dft", "energy_above_hull_meV_per_atom": 28, "magnetic_order": "antiferromagnetic"}, "notes_on_the_results": {"notes": ["At Np the calculation gives a quadrupole coupling eQVzz of +21.36 mm/s, from Vzz = +10.9 at right angles to c and η = 0.48, with Vzz in 10²¹ V/m².", "No quadrupole coupling is given as a value, since the f shell may be partly filled, and this calculation can't be relied on for which of its orbitals are filled.", "No hyperfine field is given, since at Np it usually comes mostly from the 5f electrons' orbital moment, which needs spin–orbit coupling.", "The remaining notes are on the crystal's structure and ground state.", "The crystal's relaxation began in space group C2/m with 10 atoms in the primitive cell, and ended within 0.03 Å of the higher symmetry of space group I4/m.", "The electrons with a U may settle in several states, and this is the lowest that a search found in this cell. An order of f orbitals can distort a crystal far more here than it really does."]}, "run_times": {"this_property": ["r²SCAN single point, 2 runs (20 atoms, spin-polarised): 25 s (36 k-points) and 68 s (140 k-points) on 16 vCPUs (AMD EPYC).", "r²SCAN single point with electric field gradients (20 atoms, 140 k-points, spin-polarised, 800 eV cutoff): 2.8 min on 16 vCPUs (AMD EPYC).", "Together these used 70 vCPU-minutes."]}}